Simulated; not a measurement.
{"formula": "SrMgRh", "space_group": "P-62m", "property": "relaxed structure and formation energy", "method": {"name": "r²SCAN", "program": "dft", "known_error": "On alloys and other crystals with few anions or none in our tests, it missed measured formation enthalpies by 0.05 eV per atom and volumes by 1.5% on average. Its competing phases and elements may have used any of our builds. Put on one zero, their energies agreed within 0.13 meV per atom in nine of ten, but about one magnetic run in fifty ended in another state."}, "notes": ["A learned potential took the relaxation's first steps, and DFT finished it. No distortion of lower symmetry was looked for, except any that an order of spins or orbitals brings, so the crystal may be unstable against one.", "The hull is built from a list of measured and predicted phases of these elements, in the same method. Most of those were relaxed by a learned potential and then loosely by DFT, which in a few left the potential's cell as it was.", "In our tests the cohesive energies of 22 transition metals missed by 0.4 eV per atom on average, and a compound carries its elements' errors in proportion.", "The states at the Fermi level are averaged over about 0.1 eV.", "A label such as Rh1 counts that element's sites, in the structure's order.", "The formation energy is relative to fcc Sr (ferromagnetic in r²SCAN, unlike the real metal; the moments lower that metal by about 8 meV per Sr atom), hcp Mg and fcc Rh."], "structure": {"cell": {"a": 7.333, "c": 4.473}, "sites": [["Sr", "3f", 0.418, 0, 0], ["Mg", "3g", 0.7603, 0, 0.5], ["Rh", "1a", 0, 0, 0], ["Rh", "2d", "1/3", "2/3", 0.5]], "relaxed_in": "r²SCAN", "before_relaxation": {"source": "a calculated one from the Alexandria database", "space_group": "P-62m", "cell": {"a": 7.368, "c": 4.506}, "sites": [["Sr", "3f", 0.4179, 0, 0], ["Mg", "3g", 0.7603, 0, 0.5], ["Rh", "1a", 0, 0, 0], ["Rh", "2d", "1/3", "2/3", 0.5]]}}, "values": {"formation_energy_eV_per_atom": -0.277, "energy_above_hull_meV_per_atom": 60, "cohesive_energy_eV_per_atom": 3.26, "band_gap_eV": 0.0, "states_at_fermi_level_per_eV_per_atom": 0.52, "unenhanced_sommerfeld_coefficient_mJ_per_K2_per_mol_of_atoms": 1.23, "density_g_per_cm3": 5.14, "volume_Å3_per_atom": 23.15, "magnetic_order": "none", "dimensions_of_bonding": 3, "is_polar": false, "nearest_neighbours_Å": {"Mg–Rh": 2.84, "Sr–Rh": 3.07}, "neighbours": {"Sr": "5 Rh (1 at 3.07 and 4 at 3.14 Å), 6 Mg (2 at 3.36 and 4 at 3.48 Å) and 4 Sr at 3.81 Å", "Mg": "4 Rh (2 at 2.84 and 2 at 2.85 Å), 2 Mg at 3.04 Å and 6 Sr (2 at 3.36 and 4 at 3.48 Å)", "Rh1": "6 Mg at 2.84 Å and 3 Sr at 3.07 Å", "Rh2": "3 Mg at 2.85 Å and 6 Sr at 3.14 Å"}, "lowest_mixture_of_other_formulas": [{"formula": "Sr6Rh", "space_group": "Pnma", "share_of_atoms": 0.389, "formation_energy_eV_per_atom": -0.149, "structure_is_from": "Alexandria"}, {"formula": "MgRh", "space_group": "Pm-3m", "share_of_atoms": 0.333, "formation_energy_eV_per_atom": -0.467, "structure_is_from": "the Materials Project"}, {"formula": "Mg3Rh2", "space_group": "I4/mmm", "share_of_atoms": 0.278, "formation_energy_eV_per_atom": -0.446, "structure_is_by_analogy": true}], "energy_above_that_mixture_meV_per_atom": 60}, "notes_on_the_results": {"notes": ["Another structure of this formula, one from Alexandria in space group P4/nmm, lies 31 meV per atom below the crystal. That structure has a formation energy of −0.308 eV per atom and 23.9 Å³ per atom, and is listed with 6 atoms in its primitive cell. On its own mesh of k-points, that structure's gap is zero in r²SCAN.", "No lower state came from starting with parallel or opposed spins."]}, "run_times": {"relaxation_and_ground_state": ["The learned potential PET-MAD, first guess at the structure, which DFT may not use (9 atoms): 11 s on 4 vCPUs (AMD EPYC).", "r²SCAN single point, 10 runs: from 10 s (9 atoms, 200 k-points, light settings) to 59 s (18 atoms, 100 k-points, spin-polarised, light settings) on 4 vCPUs (Intel Xeon), summing to 4.9 min.", "r²SCAN single point (18 atoms, 144 k-points, spin-polarised, light settings): 40 s on 16 vCPUs (Intel Xeon).", "r²SCAN relaxation (9 atoms, 225 k-points, 4 steps): 26 s on 4 vCPUs (Intel Xeon).", "r²SCAN relaxation (9 atoms, 539 k-points, 4 steps): 25 s on 16 vCPUs (Intel Xeon).", "r²SCAN single point with band energies (9 atoms, 243 k-points, bands at 116 k-points): 10 s on 16 vCPUs (AMD EPYC).", "Together these used 42 vCPU-minutes."]}}